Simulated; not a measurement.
{"formula": "Rb3U2NpO9", "space_group": "P-3m1", "property": "relaxed structure and formation energy", "method": {"name": "r²SCAN+U (U = 1 eV on uranium and 1 eV on Np)", "program": "dft", "known_error": "On 18 oxides and halides of Np and Pu in our tests, each left out of the fit of its elements' energies, it missed measured formation enthalpies by 0.04 eV per atom on average, but, partly against estimated enthalpies, it put some halides 0.05 to 0.27 too low."}, "notes": ["A learned potential took the relaxation's first steps, and DFT finished it. No distortion of lower symmetry was looked for, except any that an order of spins or orbitals brings, so the crystal may be unstable against one.", "The values with spin–orbit coupling rest on a further run, with no atom moved and the spins started along c. All the others leave it out.", "The hull is built from a list of measured and predicted phases of these elements, in the same method. Most of those were relaxed by a learned potential and then loosely by DFT, which in a few left the potential's cell as it was.", "The energies of the metals with a U, and of O₂, F₂ and Cl₂, each have a shift that is fitted to measured formation enthalpies.", "A label such as Rb1 counts that element's sites, in the structure's order.", "The formation energy is relative to bcc Rb, uranium's fitted energy, Np's fitted energy and O₂'s fitted energy.", "Our list of phases has no other structure of this formula, so none was compared.", "The moments on uranium and neptunium are the spins alone, without the orbital moment, which opposes the spin and is usually as large or larger. The real moments on uranium and neptunium, and their order, may be quite different, or they may vanish.", "Uranium and neptunium have no stable isotopes, so this crystal is radioactive.", "Its gap is called direct or indirect in the zone of the magnetic cell, which is twice as large as the crystal's primitive cell and folds its bands.", "The formation energy isn't corrected for spin–orbit coupling.", "In our tests on UO₂, CeO₂ and CeF₃, the gap in r²SCAN+U was about 1 to 3 eV too narrow (against the measured gaps in Chen and Kaltsoyannis, J. Phys. Chem. C 126, 11426, 2022; Lukens et al., Chemical Science, 2023; and Itoh et al., Journal of Luminescence, 2009).", "With spin–orbit coupling a gap in r²SCAN+U is usually too narrow, so it needn't be nearer the real one than the gap without.", "r²SCAN+U can choose the wrong magnetic order, or give one to a crystal that really has none."], "caution": "Some of these results are doubtful; see the notes after them.", "structure": {"cell": {"a": 6.112, "c": 7.519}, "sites": [["Rb", "1a", 0, 0, 0], ["Rb", "2d", "1/3", "2/3", 0.3337], ["U", "2d", "1/3", "2/3", 0.8329], ["Np", "1b", 0, 0, 0.5], ["O", "3e", 0.5, 0, 0], ["O", "6i", 0.1658, 0.8342, 0.6672]], "relaxed_in": "r²SCAN+U (U = 1 eV on uranium and 1 eV on Np)", "before_relaxation": {"source": "a calculated one from the Alexandria database", "space_group": "P-3m1", "cell": {"a": 6.156, "c": 7.539}, "sites": [["Rb", "1a", 0, 0, 0], ["Rb", "2d", "1/3", "2/3", 0.334], ["U", "2d", "1/3", "2/3", 0.8323], ["Np", "1b", 0, 0, 0.5], ["O", "3e", 0.5, 0, 0], ["O", "6i", 0.1685, 0.8315, 0.6685]]}}, "values": {"formation_energy_eV_per_atom": -3.072, "energy_above_hull_meV_per_atom": 24, "band_gap_eV": 1.61, "gap_is_direct": true, "least_direct_gap_eV": 1.61, "density_g_per_cm3": 7.6, "volume_Å3_per_atom": 16.22, "magnetic_order": "antiferromagnetic", "kind_of_order_is_decided_in_this_method": true, "net_moment_μB_per_formula_unit": 0.0, "band_gap_with_spin_orbit_eV": 1.22, "dimensions_of_bonding": 3, "is_polar": false, "nearest_neighbours_Å": {"Np–O": 2.16, "U–O": 2.17, "Rb–O": 3.06}, "neighbours": {"Rb1": "12 O at 3.06 Å [RbO₁₂ cuboctahedron]", "Rb2": "12 O (6 at 3.06 and 6 at 3.07 Å) [RbO₁₂ cuboctahedron]", "U": "6 O at 2.17 Å [UO₆ octahedron]", "Np": "6 O at 2.16 Å [NpO₆ octahedron]", "O1": "2 U at 2.17 Å (180° apart) and 4 Rb (2 at 3.06 and 2 at 3.07 Å)", "O2": "1 Np at 2.16 Å, 1 U at 2.17 Å and 4 Rb (3 at 3.06 and 1 at 3.07 Å)"}, "shortest_distances_of_other_pairs_Å": {"Rb–Np": 3.74, "Rb–U": 3.74}, "lowest_mixture_of_other_formulas": [{"formula": "Rb2UO4", "space_group": "I4/mmm", "share_of_atoms": 0.467, "formation_energy_eV_per_atom": -2.81, "structure_is_from": "the Materials Project"}, {"formula": "RbUO3", "space_group": "Pm-3m", "share_of_atoms": 0.333, "formation_energy_eV_per_atom": -3.158, "structure_is_from": "the Materials Project"}, {"formula": "NpO2", "space_group": "Fm-3m", "share_of_atoms": 0.2, "formation_energy_eV_per_atom": -3.662, "structure_is_from": "the Materials Project"}], "energy_above_that_mixture_meV_per_atom": 24}, "notes_on_the_results": {"notes": ["Through its 6 O, U shares corners with 3 U (U–O–U 180°) and 3 Np. Through its 6 O, Np shares corners with 6 U. That count leaves out Rb.", "Occupations of the f shells' natural orbitals, out of 1 for each spin, with U = 1 eV on Np and 1 eV on uranium: U, majority 1.00, 0.22 × 3, 0.08 × 3 and minority 0.16 × 3, 0.08 × 3, 0.00; Np, majority 1.00, 0.99, 0.29 × 2, 0.18, 0.10 × 2 and minority 0.17, 0.16 × 2, 0.08 × 2, 0.05, 0.00. These 5f orbitals are found without spin–orbit coupling, which would mix them, so the real states are combinations of them.", "The electrons with a U may settle in several states, and this is the lowest that a search found in this cell."]}, "run_times": {"relaxation_and_ground_state": ["The learned potential PET-OMat, first guess at the structure, which DFT may not use (15 atoms): 7 s on 4 vCPUs (AMD EPYC).", "r²SCAN+U single point, 12 runs: from 22 s (15 atoms, 36 k-points, light settings) to 2.4 min (15 atoms, 144 k-points, spin-polarised) on 4 vCPUs (Intel Xeon), summing to 10 min.", "r²SCAN+U single point, 6 runs (spin-polarised): from 24 s (30 atoms, 24 k-points, light settings) to 47 s (15 atoms, 36 k-points) on 16 vCPUs (Intel Xeon), summing to 3.5 min.", "r²SCAN+U search for the lowest filling of the orbitals, 2 runs (spin-polarised, light settings): 45 s (30 atoms, 9 k-points) and 3.0 min (15 atoms, 18 k-points) on 4 vCPUs (Intel Xeon).", "r²SCAN+U relaxation (15 atoms, 36 k-points, spin-polarised, 6 steps): 45 s on 16 vCPUs (Intel Xeon).", "r²SCAN+U single point with band energies, 3 runs (30 atoms, spin-polarised): from 34 s (72 k-points, bands at 8 k-points) to 65 s (72 k-points, bands at 33 k-points) on 16 vCPUs, summing to 2.2 min.", "r²SCAN+U+SOC single point with band energies, 2 runs (30 atoms, 36 k-points): 8.4 min (bands at 6 k-points) and 14 min (with a search for the band edges over many further k-points) on 16 vCPUs (Intel Xeon).", "Together these used 8.5 vCPU-hours."]}}